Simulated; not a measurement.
{"step": "Al(C2H5)3* + TiBr4* → Al(C2H5)3Br* + TiBr3*", "face": "Al₃Ti(110)", "about": "Part of a network of reactions for the thermal atomic layer deposition of Al3Ti on itself. The slab was cut from the crystal at rev-vdW-DF2's lattice (a = 3.833, c = 8.610 Å), and is 8.1 Å thick, with its lowest 57% of atoms held and Al outermost. In rev-vdW-DF2 it had the lowest surface energy of 23 endings of 9 low-index faces that aren't polar, each in its smallest cell, at chemical potentials midway between those of the film's equilibria with its two neighbouring solids. In rev-vdW-DF2's tests of this slab with Cl, CO and an adatom, a finer k-mesh than the energies' moved an energy of adsorption by up to 0.03 eV (1.9%), a wider cell (where the site was the same) by 0.007 eV (0.5%), and more held layers by 0.07 eV (4.5%), where the percentages are of those energies' mean size.", "method": "Plane-wave PAW DFT in our DFT code. rev-vdW-DF2 made the structures and vibrations, from starts that learned potentials proposed, and r²SCAN+rVV10, optB88-vdW and RPBE are single points on those structures. optB88-vdW is close kin to rev-vdW-DF2, so their agreement shows little, and RPBE has no dispersion, so it binds large fragments too weakly. A star marks what is adsorbed. Each fragment is alone in its cell on a clean face, where a film that grows is crowded and rough. Energies are electronic, with no zero-point energy unless they say so. The slab is Al88Ti24, with its lowest 64 atoms held, in a cell of 1.87 nm² by 27.5 Å, with a dipole correction. Its k-mesh is 2×2 shifted for structures and 2×2 shifted for energies, which are extrapolated from a Gaussian smearing of 0.2 eV. Each energy had a search for lower electronic states. rev-vdW-DF2's also tested for a magnet, and the other methods have spin only where it found one. Wavenumbers are with the slab held still, so by the reduced mass the stretch of a bond to one of its atoms is too low, by up to about half where that atom is much the lighter. Reactants and products are each at their lowest found, and apart, from runs that aren't among those timed here. For a metal complex that any cycle doses, a whole silane, H2, O2, O3 and N2O, that is only among the forms in which it lands from the gas. Atoms count as bonded within 1.22 times the sum of their covalent radii plus 0.1 Å, and hollows of different stacking aren't told apart.", "search": "The learned potential PET-MAD began 36 scans and 80 guesses with the bonds half made, and refined the lowest, which it also tried at 24 other places. Another learned potential climbed from 32 copies of the lowest tops. DFT tried 2 of the lowest paths, and a lower one may exist. Moves between sites and conformers are taken to be faster than the step. One calculator jumped between all these structures, which is the likely cause of any warning on its trajectory's energy.", "known_errors": ["Against 15 barriers of small molecules on Ru, Rh, Ir and NiAl, derived from measurements (three are those of functionals that match molecular beams, one of them RPBE), the mean absolute error was 0.41 eV (46% of the mean size) in rev-vdW-DF2, 0.50 (55%) in r²SCAN+rVV10, 0.35 (39%) in optB88-vdW and 0.16 (18%) in RPBE. On average rev-vdW-DF2 put the 7 from the gas 0.56 eV (77%) too low, the 5 splittings on the surface 0.29 eV (31%) too low and the 3 recombinations 0.28 eV (22%) too high. In rev-vdW-DF2, 29 differences between them of over 0.2 eV (0.87 on average) were 58% off, and 86% had the right sign. So rev-vdW-DF2 missed our pass mark (0.2 eV and 25%, with differences under 50% off and 85% right in sign). RPBE met it. Trends between faces are barely tested. No measured case had a halogen, a precursor or a large ligand, or was on Mo or a silicide.", "In all 26 whole reactions that were checked against tabulated enthalpies (of metal halides, carbonyls and RuO₄), all four methods put the way from the gaseous precursor to the film too far uphill, by a mean 1.6 to 1.9 eV a molecule (47% to 57% of the mean size). Their spread doesn't show this error, and how it's shared among the steps is unknown.", "A random 162 steps were searched again on PET-MAD alone, about three times as hard and from another seed. In rev-vdW-DF2 its top was over 0.1 eV lower (about 14% of a typical barrier) in 24, and that much higher in 11. Only 10 of the lower ones were converged saddles that lead to the products, and those were at most 0.5 eV lower.", "As a test of the program alone, VASP made r²SCAN+rVV10 single points on the same structures for 1099 steps of smaller fragments without spin. Its barriers differed from our DFT code's by a mean 0.004 eV (0.6% of their mean size), and by at most 0.03."], "outcome": "The top is a saddle that was converged on DFT's forces, with a negative curvature along its mode. DFT relaxations from its two sides gave the structures before and after it. Those could stop at 0.05 eV/Å, so either may be a shelf and no true minimum. It's the highest point of a path of several stages, not all of which DFT followed.", "rates": {"about": "By transition-state theory, at kT/h over the highest in free energy of the top and the two sides, with no tunnelling, diffusion or count of equivalent paths. Where two fragments meet, a constant is per site, and is to be multiplied by both coverages. The adsorbate's atoms vibrate harmonically on a rigid slab, with imaginary modes and those under 50 cm⁻¹ raised to that, which understates the entropy of what is loosely bound.", "°C": [200, 300, 400], "backward": {"rev-vdW-DF2_zero_point_change_to_the_top_eV": -0.02, "rev-vdW-DF2_prefactor_over_the_top_at_300_°C_per_s": "3.8e+12", "log10_rate_constant_per_s": {"rev-vdW-DF2": [10.0, 10.5, 10.8], "r²SCAN+rVV10": [9.1, 9.8, 10.2], "optB88-vdW": [10.3, 10.7, 11.0], "RPBE": [7.9, 8.7, 9.3], "range": [2.4, 2.0, 1.7], "range_without_RPBE": [1.2, 0.9, 0.8]}}}, "in_rev-vdW-DF2": {"apart": {"TiBr4*": "Ti to 4 Al and 1 Ti; Br to 1 Al (×4)", "Al(C2H5)3Br*": "Br to 1 Al", "TiBr3*": "Ti to 4 Al and 1 Ti; Br to 1 Al (×3)"}, "along_the_path": {"before": {"eV_against_the_top_on_the_structures_mesh": -0.17, "parting_Ti23–Br27_Å": 2.66, "forming_Al1–Br27_Å": 2.97, "bonded": "Ti to 4 Al and 1 Ti; Br to 1 Al (×4)"}, "top": {"eV_against_the_top_on_the_structures_mesh": 0.0, "parting_Ti23–Br27_Å": 3.3, "forming_Al1–Br27_Å": 2.76, "bonded": "Ti to 4 Al and 1 Ti; Br to 1 Al (×3); Br to 2 Al"}, "after": {"eV_against_the_top_on_the_structures_mesh": -0.18, "parting_Ti23–Br27_Å": 4.56, "forming_Al1–Br27_Å": 2.63, "bonded": "Ti to 4 Al and 1 Ti; Br to 1 Al (×4)"}}, "at_the_top": {"bonds_to_the_slab_Å": {"Ti23–Ti(s)": [2.75], "Ti23–Al(s)": [2.95, 3.0, 3.01, 3.04], "Br24–Al(s)": [2.57], "Br25–Al(s)": [2.55], "Br26–Al(s)": [2.56], "Br27–Al(s)": [2.69, 2.86]}, "own_bonds_Å": {"Al1–C2": 2.0, "C2–C5": 1.54, "Al1–C9": 1.98, "C9–C12": 1.54, "Al1–C16": 2.0, "C16–C19": 1.53, "Ti23–Br24": 2.54, "Ti23–Br25": 2.58, "Ti23–Br26": 2.56, "Al1–Br27": 2.76}, "bader_charge_e": -1.76, "bader_charges_e": {"Al1": 2.23, "C2": -0.64, "C5": 0.03, "C9": -0.65, "C12": 0.04, "C16": -0.63, "C19": 0.02, "Ti23": 1.14, "Br24": -0.68, "Br25": -0.7, "Br26": -0.68, "Br27": -0.77}, "work_function_eV": {"clean": 4.31, "with_it": 4.63}, "d_band_centre_of_the_bonded_atoms_when_clean_eV": 1.23, "moment_of_the_cell_μB": 0.36, "largest_move_of_a_slab_atom_Å": 0.11, "wavenumbers_cm-1": "33i 27 36 40 44 47 49 51 61 69 74 78 89 91 96 99 103 108 108 112 113 119 123 135 189 194 202 215 218 242 265 295 307 468 543 564 588 622 650 878 887 905 911 924 933 976 989 998 1128 1150 1173 1197 1201 1215 1347 1355 1363 1367 1368 1395 1429 1433 1438 1446 1448 1457 2777 2784 2814 2892 2899 2915 2922 2931 2931 2940 2948 2969 2969 2981 2982", "structure_Å": "Al1 0.00 0.00 3.99; C2 -1.78 0.74 3.46; H3 -1.97 0.40 2.41; H4 -2.60 0.30 4.05; C5 -1.83 2.27 3.50; H6 -1.69 2.65 4.53; H7 -1.04 2.72 2.88; H8 -2.79 2.68 3.14; C9 0.26 -0.97 5.70; H10 1.23 -1.51 5.66; H11 0.40 -0.20 6.48; C12 -0.86 -1.93 6.11; H13 -0.68 -2.40 7.09; H14 -1.83 -1.41 6.18; H15 -0.99 -2.74 5.37; C16 1.54 0.94 3.14; H17 1.63 1.96 3.57; H18 1.22 1.08 2.09; C19 2.89 0.22 3.20; H20 3.25 0.12 4.24; H21 3.70 0.77 2.66; H22 2.84 -0.79 2.77; Ti23 0.95 -5.26 1.55; Br24 -1.37 -5.59 2.54; Br25 3.10 -4.33 2.61; Br26 1.57 -7.56 2.50; Br27 -0.06 -2.22 2.36; Ti(s) 1.05 -5.32 -1.20; Al(s) -1.41 -6.18 0.04; Al(s) 3.51 -4.49 0.10; Al(s) 1.34 -2.76 -0.07; Al(s) 0.81 -7.88 0.08; Al(s) -0.83 -1.12 0.03"}}, "notes": ["Al(C2H5)3* has no energy, as it relaxed to Al(C2H5)* + 2 C2H5*.", "Whatever has over nine atoms other than H is in a wider cell than the rest. Each energy is taken against its own cell's clean slab."], "doubts": ["Some of these results are doubtful; see the notes after them."], "notes_on_the_results": {"doubts": ["TiBr4* has a moment in r²SCAN+rVV10 that differs from rev-vdW-DF2's by over 2 μB, so that energy may include the slab's own magnetism.", "TiBr4* had the program's warning on its electronic state: unconfirmed state.", "TiBr3* has a moment in r²SCAN+rVV10 that differs from rev-vdW-DF2's by over 2 μB, so that energy may include the slab's own magnetism.", "TiBr3* had the program's warning on its electronic state: unconfirmed state.", "The top has a moment in r²SCAN+rVV10 that differs from rev-vdW-DF2's by over 2 μB, so that energy may include the slab's own magnetism.", "The top had the program's warning on its electronic state: unconfirmed state."]}, "run_times": ["a search for a fragment's poses with the learned potential PET-MAD (134 atoms): 2,201 s on 16 vCPUs (AMD EPYC).", "a search for a step's saddles with the learned potential PET-MAD (139 atoms): 7,857 s on 16 vCPUs (Intel Xeon).", "rev-vdW-DF2 search for a saddle and its ends in our DFT code, with the learned potential PET-MAD choosing the steps (139 atoms): 10,367 s on 16 vCPUs (AMD EPYC).", "rev-vdW-DF2 relaxation of a slab in our DFT code (112 atoms): 39 s on 16 vCPUs (AMD EPYC).", "rev-vdW-DF2 single point on a slab in our DFT code, with a search for lower electronic states, 3 runs (112 to 139 atoms): 21 to 264 s each on 16 vCPUs (AMD EPYC).", "r²SCAN+rVV10 single point on a slab in our DFT code, with a search for lower electronic states, 2 runs (112 to 139 atoms): 121 to 1,258 s each on 16 vCPUs (AMD EPYC).", "optB88-vdW single point on a slab in our DFT code, with a search for lower electronic states, 2 runs (112 to 139 atoms): 41 to 454 s each on 16 vCPUs (AMD EPYC, Intel Xeon).", "RPBE single point on a slab in our DFT code, with a search for lower electronic states, 2 runs (112 to 139 atoms): 27 to 194 s each on 16 vCPUs (AMD EPYC, Intel Xeon).", "searches for saddles and their ends with a learned potential, and not DFT (139 atoms): 33 s on one shared H100.", "rev-vdW-DF2 force constants of an adsorbate by finite differences in our DFT code, 5 runs (139 atoms): 992 to 3,893 s each on 16 vCPUs (AMD EPYC, Intel Xeon)."]}